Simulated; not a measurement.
{"formula": "Zr4GeSb7", "space_group": "Pm", "property": "Mössbauer parameters", "of": {"nucleus": "121Sb"}, "method": {"name": "r²SCAN", "program": "dft", "known_error": "In our tests its isomer shifts missed 16 measured ones by 0.5 mm/s on average, and its quadrupole couplings missed 83 measured ones of various elements, three of them Sb's, by 10% in the median."}, "notes": ["The parameters are for atoms at rest. Velocities are for the γ ray of 37.13 keV. The coupling is eQVzz, for the ground level's tabulated quadrupole moment Q of −543 mb (Stone, IAEA, INDC(NDS)-0833, 2021). A site's number counts its element's sites in the structure's order.", "The isomer shift is against InSb, from the density at the nucleus by a straight line that is fitted to the measured shifts of 16 sites. In our tests that line put InSb itself at +0.47 mm/s, and not at zero. How well it ranks similar crystals hasn't been tested.", "Spin–orbit coupling is left out, which can move the gradients at and beside Sb. In our tests it moved some heavy elements' by next to nothing, and Bi's in Bi₂Se₃ by over half."], "values": {"sites": {"Sb1": {"isomer_shift_mm_per_s": 0.35, "quadrupole_coupling_mm_per_s": -5.71, "Vzz_1e21_V_per_m2": 13.0, "asymmetry": 0.44, "Vzz_axis": "at 55° to its shortest bond (to Zr)"}, "Sb2": {"isomer_shift_mm_per_s": 0.43, "quadrupole_coupling_mm_per_s": -3.51, "Vzz_1e21_V_per_m2": 8.0, "asymmetry": 0.63, "Vzz_axis": "at 48° to its shortest bond (to Zr)"}, "Sb3": {"isomer_shift_mm_per_s": -0.46, "quadrupole_coupling_mm_per_s": 13.51, "Vzz_1e21_V_per_m2": -30.8, "asymmetry": 0.17, "Vzz_axis": "at 87° to its shortest bond (to Sb)"}, "Sb4": {"isomer_shift_mm_per_s": 0.17, "quadrupole_coupling_mm_per_s": 11.02, "Vzz_1e21_V_per_m2": -25.1, "asymmetry": 0.14, "Vzz_axis": "at 88° to its shortest bond (to Ge)"}, "Sb5": {"isomer_shift_mm_per_s": 0.39, "quadrupole_coupling_mm_per_s": -5.72, "Vzz_1e21_V_per_m2": 13.0, "asymmetry": 0.33, "Vzz_axis": "at 54° to its shortest bond (to Zr)"}, "Sb6": {"isomer_shift_mm_per_s": -0.54, "quadrupole_coupling_mm_per_s": 13.63, "Vzz_1e21_V_per_m2": -31.1, "asymmetry": 0.18, "Vzz_axis": "at 88° to its shortest bond (to Sb)"}, "Sb7": {"isomer_shift_mm_per_s": 0.59, "quadrupole_coupling_mm_per_s": 3.59, "Vzz_1e21_V_per_m2": -8.18, "asymmetry": 0.5, "Vzz_axis": "at 43° to its shortest bond (to Zr)"}}, "mean_isomer_shift_mm_per_s": 0.13}, "structure": {"cell": {"a": 7.336, "b": 3.979, "c": 9.663, "beta": 90.42}, "sites": [["Zr", "1a", 0, 0, 0], ["Zr", "1a", 0.4935, 0, 0.1722], ["Zr", "1b", 0.019, 0.5, 0.5052], ["Zr", "1b", 0.5192, 0.5, 0.6825], ["Ge", "1a", 0.3909, 0, 0.8854], ["Sb", "1a", 0.3283, 0, 0.4908], ["Sb", "1a", 0.8328, 0, 0.6964], ["Sb", "1a", 0.888, 0, 0.294], ["Sb", "1b", 0.1471, 0.5, 0.8016], ["Sb", "1b", 0.1864, 0.5, 0.1902], ["Sb", "1b", 0.6243, 0.5, 0.3854], ["Sb", "1b", 0.6767, 0.5, 0.9814]], "relaxed_in": "r²SCAN", "starting_structure": "a calculated one from the Materials Project"}, "ground_state": {"method": "r²SCAN", "program": "dft", "energy_above_hull_meV_per_atom": 2, "magnetic_order": "none"}, "notes_on_the_results": {"notes": ["By Löwdin's projections, Sb3's valence shell holds 1.61 s and 3.36 p electrons, of which the p orbital along the axis of Vzz holds 1.33 electrons, and the two across it 1.02 each on average; Sb4's valence shell holds 1.56 s and 3.35 p electrons, of which the p orbital along the axis of Vzz holds 1.30 electrons, and the two across it 1.03 each on average; Sb6's valence shell holds 1.62 s and 3.35 p electrons, of which the p orbital along the axis of Vzz holds 1.33 electrons, and the two across it 1.01 each on average. These counts move charge from anions to cations, so they compare only between sites with like neighbours, and to about 0.03 electron. In our tests such counts followed large changes of a gradient, but not always those of about 10%. In a few test crystals an s electron was worth about −19 mm/s of shift, and a p electron +1."]}, "run_times": {"this_property": ["r²SCAN single point with electric field gradients, 2 runs (12 atoms): 25 s (320 k-points) and 43 s (660 k-points) on 16 vCPUs (AMD EPYC).", "r²SCAN single point (12 atoms, 320 k-points): 23 s on 16 vCPUs (AMD EPYC).", "Together these used 24 vCPU-minutes."]}}